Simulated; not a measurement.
{"formula": "Ba2Sr6Ca", "space_group": "C2/m", "property": "relaxed structure and formation energy", "method": {"name": "r²SCAN", "program": "dft", "known_error": "On alloys and other crystals with few anions or none in our tests, it missed measured formation enthalpies by 0.05 eV per atom and volumes by 1.5% on average. Its competing phases and elements may have used any of our builds. Put on one zero, their energies agreed within 0.13 meV per atom in nine of ten, but about one magnetic run in fifty ended in another state."}, "notes": ["A learned potential took the relaxation's first steps, and DFT finished it. No distortion of lower symmetry was looked for, except any that an order of spins or orbitals brings, so the crystal may be unstable against one.", "A label such as Sr1 counts that element's sites, in the structure's order.", "r²SCAN can give a metal moments that are too large, or that the real one lacks, and can choose the wrong order."], "caution": "Some of these results are doubtful; see the notes after them.", "structure": {"cell": {"a": 16.008, "b": 4.727, "c": 14.331, "beta": 107.41}, "sites": [["Ba", "4i", 0.3353, 0, 0.4374], ["Sr", "4i", -0.0064, 0, 0.6761], ["Sr", "4i", 0.3405, 0, 0.1056], ["Sr", "4i", 0.3368, 0, 0.7947], ["Ca", "2a", 0, 0, 0]], "relaxed_in": "r²SCAN", "before_relaxation": {"source": "a calculated one from the Alexandria database", "space_group": "C2/m", "cell": {"a": 13.469, "b": 6.07, "c": 12.794, "beta": 107.9}, "sites": [["Ba", "4i", 0.332, 0, 0.4416], ["Sr", "4i", 0.0071, 0, 0.6772], ["Sr", "4i", 0.3279, 0, 0.1049], ["Sr", "4i", 0.3446, 0, 0.7885], ["Ca", "2a", 0, 0, 0]]}}, "values": {"formation_energy_eV_per_atom": null, "cohesive_energy_eV_per_atom": 1.89, "band_gap_eV": 0.0, "states_at_fermi_level_per_eV_per_atom": 0.32, "unenhanced_sommerfeld_coefficient_mJ_per_K2_per_mol_of_atoms": 0.76, "density_g_per_cm3": 2.7, "volume_Å3_per_atom": 57.49, "magnetic_order": "ferrimagnetic", "kind_of_order_is_decided_in_this_method": true, "net_moment_μB_per_formula_unit": 0.08, "dimensions_of_bonding": 3, "is_polar": false, "nearest_neighbours_Å": {"Sr–Ca": 4.06, "Sr–Sr": 4.16, "Ba–Sr": 4.29}, "neighbours": {"Ba": "9 Sr at 4.29 to 5.11 Å and 5 Ba (2 at 4.38, 2 at 4.73 and 1 at 5.04 Å)", "Sr1": "6 Sr (2 at 4.16, 2 at 4.18 and 2 at 4.73 Å), 4 Ba (2 at 4.29 and 2 at 4.30 Å) and 1 Ca at 4.61 Å", "Sr2": "2 Ca at 4.09 Å, 9 Sr at 4.18 to 4.73 Å and 1 Ba at 4.78 Å", "Sr3": "2 Ca at 4.06 Å, 7 Sr at 4.16 to 4.73 Å and 2 Ba at 4.33 Å", "Ca": "8 Sr (4 at 4.06 and 4 at 4.09 Å)"}, "energy_above_hull_meV_per_atom": null}, "notes_on_the_results": {"notes": ["The energy above the hull has no value, since the competing phases weren't searched for spins that no one atom holds, which could lower them too. Nor were the elements, so the formation energy, which such spins could change by much of its size, has no value either.", "The states at the Fermi level are averaged over about 0.1 eV. Its bands overlap so little that this average may be what gives it most of them, so they and the Sommerfeld coefficient are only rough.", "The crystal's relaxation moved far from the starting structure.", "The spin density's absolute value adds up to 4.87 μB per formula unit, and the moments within atomic spheres, without their signs, to 0.11. Before it's relaxed, this state lies 32 meV per atom below the one without spin. DFT often gives a crystal a spread spin that the real one lacks, so that spin, and any gap that it opens, may not be real.", "In its magnetic order, a distortion shifts atoms by up to 0.01 Å, which is averaged out in the structure that is given.", "Any gap is under 0.05 eV, as the valence and conduction bands touch or nearly do. They are at most 0.02 eV apart."]}, "run_times": {"relaxation_and_ground_state": ["The learned potential PET-MAD, first guess at the structure, which DFT may not use (9 atoms): 13 s on 4 vCPUs (AMD EPYC).", "r²SCAN single point, 3 runs (9 atoms): from 11 s (80 k-points, light settings) to 56 s (24 k-points, spin-polarised) on 4 vCPUs (AMD EPYC), summing to 79 s.", "r²SCAN single point, 7 runs (spin-polarised, light settings): from 20 s to 84 s (both of those: 9 atoms, 80 k-points) on 16 vCPUs (AMD EPYC), summing to 5.1 min.", "r²SCAN relaxation, 6 runs: from 33 s (9 atoms, 216 k-points, 6 steps) to 3.2 min (18 atoms, 40 k-points, spin-polarised, 8 steps) on 16 vCPUs (AMD EPYC), summing to 12 min.", "r²SCAN single point, 19 runs: from 18 s (9 atoms, 40 k-points, light settings) to 22 min (9 atoms, 180 k-points, spin-polarised) on 4 vCPUs (Intel Xeon), summing to 1.7 h.", "r²SCAN relaxation, 2 runs (9 atoms, spin-polarised): 22 min (80 k-points, 6 steps) and 25 min (96 k-points, 8 steps) on 4 vCPUs (Intel Xeon).", "r²SCAN relaxation (9 atoms, 180 k-points, spin-polarised, 2 steps): 6.0 min on 16 vCPUs (Intel Xeon).", "r²SCAN single point with band energies (9 atoms, 180 k-points, bands at 158 k-points, spin-polarised): 17 min on 4 vCPUs (Intel Xeon).", "Together these used 17 vCPU-hours."]}}